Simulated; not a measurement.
{"formula": "MgHg4Se5", "space_group": "I-4m2", "property": "Seebeck coefficient against doping and temperature", "of": {"carriers": "electrons"}, "method": {"name": "Boltzmann equation at a constant relaxation time, on r²SCAN's bands with spin–orbit coupling and without rVV10", "program": "The DFT code and BoltzTraP2 26.3.1", "known_error": "In our tests on six undoped semimetals at 300 K, it had the wrong sign in four, and missed the measured coefficients by 9 to 177 μV/K. In later tests with the DFT code on ScAs and WSi₂, whose bands overlap by over 1 eV, it had the right signs, and missed their small coefficients by up to 7 μV/K. In our tests on 18 doped crystals with gaps under 1 eV in r²SCAN, it missed 76 measured coefficients by 24 μV/K in the median, and nine in ten by under 100. Our checks add no k-points between the lines that a note describes, so a value can occasionally be off by several times what they show, above all where many bands cross near an edge, as in a supercell."}, "notes": ["The undoped values hang on the gap, and the coefficient above all on the assumption that electrons and holes have the same relaxation time.", "Each mass is that of one parabolic band with as many electrons and the same conductivity or Seebeck coefficient. Those are of the electrons alone, and count the undoped crystal's own among them.", "The values without an axis are for grains of all orientations side by side.", "While one sign of carrier conducts, the coefficient depends on how the relaxation time changes with energy, and not on its length. The second set of values has scattering in proportion to the density of states, which in doped crystals missed measurements by more, nearly always falling short, and sometimes had the wrong sign.", "Doping only moves the Fermi level in the static crystal's bands, which is crude at 10²¹ per cm³. Phonon drag and polarons are left out, and whether the crystal can be so doped or so heated isn't calculated."], "caution": "Some of these results are doubtful; see the notes after them.", "values": {"net_doping_per_cm3": [1e+18, 1e+19, 1e+20, 1e+21], "seebeck_coefficient_microvolt_per_K": {"300 K": [-80, -44, null, null], "600 K": [-79, -81, null, null], "900 K": [-75, -88, null, null]}, "seebeck_coefficient_with_scattering_by_density_of_states_microvolt_per_K": {"300 K": [-32, -2, null, null], "600 K": [-31, -9, null, null], "900 K": [-28, -17, null, null]}, "seebeck_coefficient_by_axis_microvolt_per_K": {"a": {"300 K": [-76, -43, null, null], "600 K": [-70, -79, null, null], "900 K": [-64, -83, null, null]}, "c": {"300 K": [-94, -47, null, null], "600 K": [-106, -88, null, null], "900 K": [-108, -104, null, null]}}, "conductivity_over_relaxation_time_1e18_per_ohm_m_s": {"300 K": [0.7, 2.8, null, null], "600 K": [1.5, 2.8, null, null], "900 K": [2.7, 3.4, null, null]}, "conductivity_over_relaxation_time_by_axis_1e18_per_ohm_m_s": {"a": {"300 K": [0.81, 3.1, null, null], "600 K": [1.7, 3.0, null, null], "900 K": [3.0, 3.7, null, null]}, "c": {"300 K": [0.49, 2.3, null, null], "600 K": [1.2, 2.2, null, null], "900 K": [2.1, 2.7, null, null]}}, "undoped_seebeck_coefficient_microvolt_per_K": {"300 K": -76, "600 K": -75, "900 K": -73}, "undoped_seebeck_coefficient_with_scattering_by_density_of_states_microvolt_per_K": {"300 K": -52, "600 K": -34, "900 K": -30}, "undoped_seebeck_coefficient_by_axis_microvolt_per_K": {"a": {"300 K": -70, "600 K": -64, "900 K": -61}, "c": {"300 K": -94, "600 K": -106, "900 K": -108}}, "undoped_conductivity_over_relaxation_time_1e18_per_ohm_m_s": {"300 K": 0.53, "600 K": 1.5, "900 K": 2.7}, "undoped_conductivity_over_relaxation_time_by_axis_1e18_per_ohm_m_s": {"a": {"300 K": 0.62, "600 K": 1.6, "900 K": 3.0}, "c": {"300 K": 0.36, "600 K": 1.1, "900 K": 2.0}}, "undoped_carriers_of_each_sign_per_cm3": {"300 K": 9.2e+17, "600 K": 4e+18, "900 K": 1e+19}, "fermi_level_above_the_conduction_band_bottom_eV": {"300 K": [0.09, 0.26, null, null], "600 K": [0.15, 0.25, null, null], "900 K": [0.21, 0.26, null, null]}, "conductivity_mass_in_electron_masses": {"300 K": [0.056, 0.1, null, null], "600 K": [0.086, 0.11, null, null], "900 K": [0.12, 0.13, null, null]}, "seebeck_mass_in_electron_masses": {"300 K": [0.041, 0.068, null, null], "600 K": [0.058, 0.072, null, null], "900 K": [0.077, 0.083, null, null]}, "highest_power_factor_over_relaxation_time_1e10_W_per_m_K2_s": {"300 K": 0.54, "600 K": 1.9, "900 K": 3.8}, "doping_at_that_power_factor_per_cm3": {"300 K": 8e+18, "600 K": 2e+19, "900 K": 4e+19}, "seebeck_coefficient_at_that_power_factor_microvolt_per_K": {"300 K": -48, "600 K": -65, "900 K": -75}, "gap_of_these_bands_eV": 0.0}, "structure": {"cell": {"a": 4.322, "c": 30.379}, "sites": [["Mg", "2a", 0, 0, 0], ["Hg", "4e", 0, 0, 0.199], ["Hg", "4e", 0, 0, 0.403], ["Se", "2c", 0, 0.5, 0.25], ["Se", "4f", 0, 0.5, 0.0457], ["Se", "4f", 0, 0.5, 0.6481]], "relaxed_in": "r²SCAN+rVV10", "starting_structure": "a calculated one, made by putting other elements into a structure from the Materials Project or the Crystallography Open Database and relaxing it with the learned potential PET-OMat"}, "ground_state": {"method": "r²SCAN+rVV10", "program": "dft", "energy_above_hull_meV_per_atom": 31, "magnetic_order": "none"}, "notes_on_the_results": {"notes": ["The undoped crystal's own electrons and holes change the coefficient by 10 μV/K or more up to 10¹⁸ per cm³ at 300 K, up to 10¹⁸ at 600 K and up to 10¹⁹ at 900 K, and the second set's often at heavier doping and lower temperature too. Those values hang on the gap, and on giving electrons and holes the same relaxation time. r²SCAN can close a real gap. HSE06 gives these bands a gap of 0.32 eV.", "The bands have next to no gap or overlap, against a gap or overlap of under 0.05 eV without spin–orbit coupling. A narrow gap or an overlap can change much with the method, and these results with it.", "The sums count the calculated bands' states within 1.2 eV of the band edges, with BoltzTraP2's limit on the Fermi function's argument (fd._FD_XMAX) set to 60. For the second set, our script finds the mean squared velocity at each energy in bins of 0.005 meV, on up to eight randomly shifted k-meshes.", "BoltzTraP2 interpolated the bands from 345 k-points that symmetry leaves distinct, and misses further points near the edges by about 3 meV. The crystal's lattice planes lie up to 15.2 Å apart, so each k-point near a band edge was put on a line of 16 across the zone, at right angles to those planes. As a check, the sums were repeated with lines of half as many, and with a Fourier series that is smoother from one line to the next, and on a coarser mesh of the interpolated bands, each time with other random shifts. That changes the given tables of Seebeck coefficients and conductivities by 1% or less, with a coefficient's size taken as at least 86 μV/K and at most 500.", "If the real crystal has a gap, even HSE06 may leave it too narrow or closed, since the structure was relaxed without one, which can move the bonds that set it.", "A null Seebeck coefficient at one doping is where the Fermi level would lie over 0.5 eV beyond the gap, which wasn't calculated.", "The highest power factor is sought among the dopings of 10¹⁷ to 10²¹ per cm³ that give the coefficient the carriers' own sign, and leave the Fermi level within 0.5 eV of the gap. At 300, 600 and 900 K its coefficient is under 100 μV/K in size, so the carriers' own conduction of heat would leave a poor thermoelectric.", "The remaining notes are on the crystal's structure and ground state.", "The ground state's bands, in r²SCAN+rVV10, touch or overlap only slightly, and that functional can close a real gap."]}, "run_times": {"this_property": ["r²SCAN single point, 2 runs (10 atoms): 13 s (49 k-points) and 38 s (324 k-points) on 4 vCPUs (AMD EPYC).", "r²SCAN single point with band energies, 2 runs (10 atoms, 243 k-points): 18 s (bands at 91 k-points) and 26 s (bands at 292 k-points) on 16 vCPUs (AMD EPYC).", "r²SCAN single point with band energies (10 atoms, 243 k-points, bands at 3 k-points): 25 s on 4 vCPUs (AMD EPYC).", "r²SCAN+SOC single point with band energies, 5 runs (10 atoms, 200 k-points): from 37 s (bands at 15 k-points) to 4.2 min (bands at 231 k-points) on 16 vCPUs, summing to 7.5 min.", "BoltzTraP2, band interpolation and Boltzmann transport, 4 runs (10 atoms, 16 bands): from 18 s (211 irreducible k-points) to 27 s (345 irreducible k-points) on 4 vCPUs (AMD EPYC), summing to 89 s.", "Together these used 2.4 vCPU-hours."]}}